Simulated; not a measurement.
{"material": "amorphous SiO₂/largely crystalline HfO₂ with an oxide layer of 75% Gd and 25% Dy", "family": "dipole layers between amorphous silica and largely crystalline hafnia", "design": {"dopant": "Dy", "codopant": "Gd", "share": 75}, "added_cations_1e14_per_cm2": {"Dy": 1.81, "Gd": 5.44}, "method": "Learned potentials made this structure. NEP89 quenched the two films, and PET-MAD relaxed them, and then, with every mass set to 25 u, melted the middle of the stack at 5000 K, held it at 3200 K for 4.5 ps, cooled it to 1400 K in 9 ps and then to 100 K, and relaxed it. r²SCAN in VASP at 420 eV (PAW, Γ point, dipole correction) then relaxed it for up to 12 steps, towards 0.12 eV/Å. Atoms tagged 0 stayed where the potentials put them, and those tagged 2 moved as one body. A threshold shift is the vacuum step of a blank, which is the same stack with a layer of HfO₂, less this stack's. The learned potential is poor for open 4f shells, so it melted Y in place of Dy, and only the DFT relaxation tells the two apart. There Dy is trivalent, with its 4f electrons held in the core, so their levels are left out of the gap. The learned potential is poor for open 4f shells, so it melted Y in place of Gd, and only the DFT relaxation tells the two apart. There Gd is trivalent, with its 4f electrons held in the core, so their levels are left out of the gap. Our DFT code has no PAW file of Eu, Gd or Yb with 4f in the core, so VASP calculated these cells. The undoped ones are our DFT code's.", "check_against_measurements": "This method missed its check: for six elements, differences between mean shifts were 0.32 V off, where 0.25 was allowed and predicting no change gives 0.44. That supports a large change's direction, and not its size. The other quantities are unchecked. Measured with Dy alone, in other stacks: about −0.25 V from a 1 nm cap, of which an unknown share reached the interface (Van Elshocht et al., Journal of Vacuum Science and Technology B 27, 209, 2009). Measured with Gd alone, in other stacks: about −0.35 V from a cap of unknown dose, though +0.11 V without the gate's silicon overlayer (Caraveo-Frescas et al., Applied Physics Letters, 2012).", "limits": "There is no silicon channel, gate metal or fixed charge, and the layer was put at the interface by hand. The potentials have no explicit long-range electrostatics. PET-MAD's energies favour large dipoles more than r²SCAN's do, so it probably exaggerates differences between layers. The slab's free faces can set its gap. The melt's height is fixed by an assumed volume for each oxide, which the added thickness mostly repeats.", "note": "This is one small glass. Its step scatters from glass to glass by 0.6 to 1.2 V, depending on the layer, so only the mean of many is a prediction. A state's shares are of its weight inside VASP's PAW spheres, and another division would give other shares.", "caution": "Some of these results are doubtful; see the notes after them.", "zero_of_the_shifts": "The blank only adds HfO₂ to HfO₂, which should shift nothing, yet its vacuum step lies 0.26 ± 0.05 V from that of the stack with no layer, for an unknown cause. So the zero of these shifts is unsure by about that much, and those from the blank were mostly more negative than the measured ones.", "threshold_shift_of_all_cells_V": {"mean": -0.475, "standard_error": 0.069, "cells": 128, "mean_from_the_stack_with_no_layer": -0.21}, "r2SCAN": {"vacuum_step_hafnia_less_silica_eV": -2.674, "slab_gap_eV": 3.549, "highest_filled_state_shares": {"O": 0.96, "Si": 0.02, "Hf": 0.0, "Dy": 0.0, "Gd": 0.03}, "lowest_empty_state_shares": {"O": 0.15, "Si": 0.0, "Hf": 0.85, "Dy": 0.0, "Gd": 0.0}, "threshold_shift_V": 0.897, "largest_force_left_eV_per_angstrom": 0.109, "dopants": {"Dy": {"effective_coordination_number": 4.87, "oxygen_bond_angstrom": 2.267, "share_of_its_oxygens_on_Si": 0.4, "share_of_its_oxygens_on_Hf": 0.6}, "Gd": {"effective_coordination_number": 5.38, "oxygen_bond_angstrom": 2.297, "share_of_its_oxygens_on_Si": 0.48, "share_of_its_oxygens_on_Hf": 0.59}}, "Si_O_Si_bridges": 41, "oxygens_on_one_Si": 14, "O_O_bonds": 0}, "structure_from_the_learned_potentials": {"cell_angstrom": [10.5, 10.5, 30.0], "elements": "O O Si O Si Si Si O O O O Si O O O O O O O Si O Si O Si O Si Si O O Si O Si O O O O O Si O O Si O Si Si O O Si O O O O Si Si O O O Si O Si O O O O O O O O Si O Si Si O O O O O Hf O O Hf Hf Hf O O Hf O O O O O Hf O O Hf Hf Hf Hf O O O O O Hf O Hf O O O Hf O O O O O O O Hf Hf Hf Hf Hf O Hf Hf O O O O O O Hf O O Hf O O O Hf O O Hf O O O O O Dy O O Gd Gd O O Gd O O O Gd Gd O Dy O Gd O", "tags": "10101110010010010110101010010010010000111011101000000100111001110110001011212111111121122221121212111121122121122222111111212111111121111221111111111111111111111111", "positions_angstrom": [[3.375, 1.522, 10.279], [4.858, 1.587, 7.827], [5.132, 7.048, 9.641], [4.294, 5.002, 6.905], [2.484, 3.962, 13.916], [3.094, 1.679, 11.892], [4.403, 8.629, 14.822], [9.667, 4.363, 6.31], [8.791, 8.791, 8.453], [2.735, 3.2, 12.502], [9.619, 6.216, 7.973], [8.195, 3.984, 6.931], [4.596, 6.593, 11.106], [8.882, 0.385, 5.358], [7.023, 5.058, 6.574], [9.922, 3.451, 10.67], [2.601, 3.229, 6.094], [1.985, 0.68, 12.44], [9.184, 1.093, 9.598], [2.325, 1.642, 6.195], [5.92, 5.878, 13.326], [7.65, 1.052, 6.204], [0.636, 9.091, 15.263], [9.894, 7.629, 8.709], [3.878, 7.676, 13.533], [5.708, 5.776, 7.162], [1.197, 8.036, 6.434], [3.676, 4.73, 14.718], [0.794, 8.129, 8.031], [0.125, 5.529, 6.879], [6.219, 8.228, 9.878], [8.999, 10.402, 8.459], [2.305, 1.253, 7.798], [4.624, 6.011, 17.308], [0.942, 1.291, 5.452], [7.701, 0.554, 7.756], [5.988, 5.991, 8.75], [3.509, 1.893, 8.704], [7.002, 10.407, 10.914], [5.97, 8.42, 12.45], [5.097, 7.034, 12.611], [0.524, 9.231, 5.581], [6.905, 8.835, 11.201], [5.345, 1.01, 13.844], [10.199, 1.953, 14.493], [8.339, 3.732, 8.527], [0.668, 2.365, 15.72], [3.242, 3.494, 8.714], [4.696, 9.592, 7.27], [5.389, 7.23, 6.501], [7.774, 2.646, 6.152], [4.857, 0.524, 6.569], [4.173, 8.086, 7.178], [7.57, 2.464, 11.032], [3.883, 7.493, 8.672], [3.593, 0.827, 5.586], [8.777, 2.71, 9.842], [4.216, 9.801, 17.717], [9.676, 7.374, 11.765], [1.544, 5.079, 7.539], [6.196, 0.616, 5.671], [9.203, 0.823, 12.309], [4.578, 1.47, 12.522], [10.225, 7.348, 10.246], [0.556, 6.672, 5.813], [8.356, 8.315, 11.647], [10.446, 3.579, 16.509], [10.387, 0.167, 5.938], [2.803, 8.039, 6.318], [2.924, 4.26, 7.309], [7.7, 1.031, 11.851], [10.269, 0.291, 7.549], [5.043, 2.857, 21.494], [8.487, 1.019, 21.815], [6.119, 4.568, 22.818], [7.11, 5.957, 16.259], [1.844, 6.315, 23.795], [5.056, 6.333, 21.379], [4.596, 1.222, 19.621], [1.785, 6.25, 19.97], [6.496, 6.123, 18.242], [3.665, 7.791, 17.761], [3.177, 8.148, 15.823], [8.514, 8.141, 21.861], [9.529, 1.066, 23.572], [7.461, 2.701, 20.12], [1.131, 1.007, 16.471], [6.118, 1.068, 22.825], [8.315, 2.816, 23.919], [3.174, 8.066, 23.756], [7.007, 6.321, 22.2], [1.548, 9.426, 18.116], [5.644, 7.928, 18.703], [1.844, 9.812, 23.798], [4.083, 8.035, 21.934], [7.008, 2.817, 22.2], [1.442, 3.002, 20.109], [8.313, 6.31, 23.915], [7.658, 6.496, 20.159], [0.32, 7.672, 20.208], [8.891, 8.39, 17.728], [9.952, 2.555, 19.749], [9.531, 4.567, 23.56], [8.186, 3.849, 14.555], [5.597, 9.996, 19.124], [3.17, 1.064, 23.746], [0.093, 2.808, 22.856], [7.449, 9.693, 20.139], [7.008, 9.818, 22.203], [8.456, 4.55, 21.817], [2.591, 6.415, 21.937], [8.313, 9.812, 23.925], [0.092, 6.314, 22.859], [0.092, 9.812, 22.868], [6.117, 8.068, 22.827], [0.804, 4.561, 24.632], [4.111, 4.592, 21.909], [4.106, 1.113, 21.835], [10.309, 9.852, 16.913], [8.908, 4.308, 19.847], [5.936, 2.722, 18.443], [7.276, 3.257, 17.019], [9.53, 8.066, 23.568], [8.904, 8.152, 19.761], [3.172, 4.568, 23.744], [3.057, 8.042, 19.932], [9.953, 10.009, 19.819], [2.612, 9.758, 21.898], [1.926, 0.983, 19.961], [6.913, 0.809, 13.323], [8.912, 4.847, 16.211], [5.072, 9.768, 21.221], [0.804, 1.066, 24.642], [8.622, 1.002, 19.444], [9.727, 6.483, 15.43], [5.934, 4.558, 19.218], [6.821, 0.818, 18.26], [1.843, 2.813, 23.793], [0.803, 8.061, 24.64], [8.658, 5.342, 18.198], [1.404, 9.534, 20.096], [2.966, 4.57, 20.169], [0.326, 4.849, 20.213], [2.578, 2.725, 21.908], [9.358, 5.96, 12.406], [8.732, 10.021, 15.406], [5.933, 4.467, 14.918], [4.354, 2.798, 17.299], [2.116, 6.368, 18.002], [1.144, 7.169, 14.474], [0.246, 10.407, 13.401], [2.114, 2.936, 15.186], [9.254, 0.975, 17.547], [7.988, 1.629, 15.552], [5.829, 8.264, 15.447], [1.188, 4.918, 13.724], [0.233, 8.173, 12.738], [3.022, 4.474, 17.02], [2.886, 1.061, 17.851], [1.93, 3.05, 18.259], [7.943, 8.003, 15.523], [4.512, 10.236, 14.46], [9.756, 3.923, 12.735], [5.692, 2.153, 14.934]]}, "structure_after_r2SCAN": {"cell_angstrom": [10.5, 10.5, 30.0], "elements": "O O Si O Si Si Si O O O O Si O O O O O O O Si O Si O Si O Si Si O O Si O Si O O O O O Si O O Si O Si Si O O Si O O O O Si Si O O O Si O Si O O O O O O O O Si O Si Si O O O O O Hf O O Hf Hf Hf O O Hf O O O O O Hf O O Hf Hf Hf Hf O O O O O Hf O Hf O O O Hf O O O O O O O Hf Hf Hf Hf Hf O Hf Hf O O O O O O Hf O O Hf O O O Hf O O Hf O O O O O Dy O O Gd Gd O O Gd O O O Gd Gd O Dy O Gd O", "tags": "10101110010010010110101010010010010000111011101000000100111001110110001011212111111121122221121212111121122121122222111111212111111121111221111111111111111111111111", "positions_angstrom": [[3.354, 1.488, 10.254], [4.858, 1.587, 7.827], [5.144, 7.059, 9.623], [4.294, 5.002, 6.905], [2.429, 4.024, 13.784], [3.057, 1.722, 11.837], [4.431, 8.697, 14.728], [9.667, 4.363, 6.31], [8.791, 8.791, 8.453], [2.707, 3.26, 12.389], [9.619, 6.216, 7.973], [8.195, 3.984, 6.931], [4.621, 6.61, 11.09], [8.882, 0.385, 5.358], [7.023, 5.058, 6.574], [9.952, 3.456, 10.602], [2.601, 3.229, 6.094], [1.953, 0.743, 12.422], [9.16, 1.089, 9.605], [2.325, 1.642, 6.195], [5.902, 5.886, 13.33], [7.65, 1.052, 6.204], [0.664, 9.083, 15.204], [9.894, 7.629, 8.709], [3.914, 7.758, 13.435], [5.708, 5.776, 7.162], [1.197, 8.036, 6.434], [3.581, 4.856, 14.589], [0.794, 8.129, 8.031], [0.125, 5.529, 6.879], [6.232, 8.242, 9.858], [8.999, 10.402, 8.459], [2.305, 1.253, 7.798], [4.662, 6.068, 17.176], [0.942, 1.291, 5.452], [7.701, 0.554, 7.756], [5.988, 5.991, 8.75], [3.509, 1.893, 8.704], [6.904, 10.476, 10.884], [6.09, 8.391, 12.447], [5.14, 7.052, 12.572], [0.524, 9.231, 5.581], [6.922, 8.895, 11.15], [5.3, 1.09, 13.784], [10.142, 2.074, 14.36], [8.339, 3.732, 8.527], [0.631, 2.442, 15.578], [3.242, 3.494, 8.714], [4.696, 9.592, 7.27], [5.389, 7.23, 6.501], [7.774, 2.646, 6.152], [4.857, 0.524, 6.569], [4.173, 8.086, 7.178], [7.565, 2.535, 10.999], [3.883, 7.493, 8.672], [3.593, 0.827, 5.586], [8.782, 2.718, 9.807], [4.271, 9.848, 17.544], [9.648, 7.427, 11.728], [1.544, 5.079, 7.539], [6.196, 0.616, 5.671], [9.138, 0.876, 12.274], [4.54, 1.54, 12.468], [10.24, 7.328, 10.236], [0.556, 6.672, 5.813], [8.432, 8.502, 11.554], [10.437, 3.668, 16.376], [10.387, 0.167, 5.938], [2.803, 8.039, 6.318], [2.924, 4.26, 7.309], [7.648, 1.092, 11.797], [10.269, 0.291, 7.549], [5.102, 2.919, 21.282], [8.547, 1.078, 21.592], [6.176, 4.632, 22.578], [7.135, 6.053, 16.139], [1.901, 6.378, 23.555], [5.104, 6.398, 21.179], [4.627, 1.281, 19.44], [1.802, 6.314, 19.796], [6.524, 6.205, 18.105], [3.719, 7.855, 17.627], [3.208, 8.192, 15.713], [8.573, 8.228, 21.64], [9.586, 1.13, 23.333], [7.507, 2.756, 19.923], [1.078, 1.044, 16.269], [6.174, 1.132, 22.586], [8.372, 2.88, 23.68], [3.23, 8.13, 23.517], [7.064, 6.384, 21.96], [1.606, 9.498, 17.933], [5.675, 7.998, 18.571], [1.901, 9.876, 23.559], [4.142, 8.102, 21.708], [7.064, 2.881, 21.961], [1.472, 3.045, 19.906], [8.37, 6.374, 23.676], [7.693, 6.606, 19.97], [0.359, 7.75, 20.008], [8.899, 8.44, 17.543], [9.992, 2.602, 19.556], [9.588, 4.63, 23.32], [8.103, 3.921, 14.484], [5.645, 10.073, 18.921], [3.226, 1.128, 23.506], [0.149, 2.872, 22.617], [7.5, 9.776, 19.921], [7.064, 9.882, 21.964], [8.51, 4.611, 21.59], [2.651, 6.47, 21.719], [8.369, 9.876, 23.686], [0.148, 6.377, 22.62], [0.148, 9.876, 22.628], [6.173, 8.132, 22.587], [0.861, 4.625, 24.393], [4.166, 4.654, 21.663], [4.166, 1.178, 21.607], [10.313, 9.886, 16.774], [8.967, 4.347, 19.638], [5.934, 2.822, 18.326], [7.263, 3.377, 16.924], [9.586, 8.13, 23.329], [8.958, 8.23, 19.552], [3.228, 4.632, 23.505], [3.093, 8.102, 19.753], [10.0, 10.075, 19.564], [2.666, 9.825, 21.681], [1.953, 1.046, 19.758], [6.864, 0.887, 13.275], [8.901, 4.932, 16.068], [5.128, 9.833, 21.014], [0.86, 1.13, 24.402], [8.657, 1.07, 19.234], [9.748, 6.532, 15.309], [5.988, 4.648, 19.116], [6.831, 0.921, 18.065], [1.9, 2.877, 23.553], [0.86, 8.124, 24.4], [8.694, 5.428, 18.047], [1.447, 9.606, 19.886], [2.996, 4.637, 19.934], [0.362, 4.904, 20.015], [2.64, 2.795, 21.684], [9.174, 6.052, 12.362], [8.8, 10.057, 15.237], [5.874, 4.522, 14.932], [4.379, 2.954, 17.166], [2.123, 6.49, 17.847], [1.252, 7.185, 14.388], [0.199, 10.436, 13.351], [2.098, 2.979, 15.054], [9.256, 1.041, 17.362], [7.954, 1.69, 15.425], [5.86, 8.348, 15.356], [1.105, 4.938, 13.6], [0.248, 8.17, 12.691], [2.958, 4.582, 16.867], [2.91, 1.115, 17.578], [1.9, 3.078, 18.062], [7.982, 8.04, 15.272], [4.485, 10.308, 14.404], [9.667, 3.976, 12.642], [5.629, 2.227, 14.881]]}, "notes_on_the_results": {"known_limit": "Where our DFT code holds a lanthanide's 4f shell in the core, it uses pslibrary's PAW files with an added f projector. That projector was set by agreement with VASP, so a repeat in VASP isn't wholly independent. "}, "run_times": ["melt and quench of 2 cells with the learned potential PET-MAD, 64 runs (164 atoms): 1,963 to 4,196 s each on 4 vCPUs (AMD EPYC, Intel Xeon).", "r²SCAN relaxation in VASP, 128 runs (164 atoms): 984 to 3,728 s each on 16 vCPUs (AMD EPYC, Intel Xeon).", "HSE06 single point in VASP, 4 runs (164 atoms): 1,331 to 1,927 s each on 16 vCPUs (AMD EPYC, Intel Xeon)."]}